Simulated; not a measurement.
{"material": "amorphous Al₄₈Si₃₆P₁₆ oxide", "nominal_atomic_percent": {"Al": 16.9, "O": 64.79, "P": 5.63, "Si": 12.68}, "how_its_cells_were_made": "The learned potential PET-MAD-S 1.6 cooled 6 melts of about 98 atoms (starting temperature 3600 to 4100 K) at 79 to 91 K/ps, with its pressure corrected to DFT's, to 45% of their starting temperature, and then to 300 K in a few ps. VASP, in r²SCAN+rVV10 without spin, then relaxed each glass's atoms and volume at 0 K. Springs kept the hot anions from pairing. So fast a quench leaves more disorder than a real glass has, and the composition may really crystallise or unmix.", "cell": "Number 3 of 6. One cell's values scatter about the glass's.", "atoms_in_the_cell": {"Al": 17, "O": 64, "P": 5, "Si": 13}, "structure": {"method": "A learned potential's quench, last relaxed in r²SCAN+rVV10 by our DFT code.", "cubic_cell_side_angstrom": 11.044, "positions_angstrom": {"Al": [[9.43, 1.65, 7.93], [10.97, 2.5, 1.54], [5.28, 4.67, 8.42], [7.94, 9.1, 10.51], [7.72, 5.49, 4.16], [9.45, 5.37, 1.4], [4.61, 10.02, 4.18], [0.69, 3.43, 3.98], [10.97, 9.14, 9.64], [0.16, 8.73, 3.99], [8.52, 2.88, 2.82], [8.41, 9.66, 7.94], [3.73, 1.88, 8.64], [1.25, 8.48, 6.82], [3.7, 9.99, 0.98], [3.62, 3.83, 10.87], [3.64, 6.6, 1.36]], "O": [[8.77, 9.42, 0.94], [0.93, 3.53, 5.66], [3.62, 4.1, 3.26], [2.69, 7.65, 6.52], [1.91, 4.02, 10.52], [7.03, 2.12, 3.11], [1.67, 2.5, 2.7], [3.45, 6.56, 3.24], [4.08, 5.41, 0.3], [1.55, 6.29, 0.93], [2.75, 2.31, 7.29], [9.24, 0.0, 7.55], [5.16, 7.43, 1.96], [0.47, 8.47, 0.12], [8.89, 6.5, 4.93], [0.05, 5.83, 9.85], [6.03, 2.23, 5.53], [2.88, 8.2, 0.84], [8.95, 2.1, 9.56], [7.02, 9.95, 9.17], [9.02, 2.25, 1.16], [10.88, 4.32, 1.02], [4.99, 8.36, 4.6], [5.14, 0.84, 8.77], [0.61, 7.98, 8.42], [7.0, 0.79, 10.85], [9.66, 9.01, 3.38], [1.57, 5.63, 7.69], [8.49, 4.69, 2.7], [3.19, 5.32, 5.54], [4.35, 1.72, 3.47], [1.26, 9.99, 4.39], [7.75, 3.98, 5.08], [9.28, 8.92, 9.38], [6.59, 5.52, 1.0], [0.63, 10.71, 9.66], [9.89, 7.01, 1.6], [2.51, 1.31, 9.79], [1.21, 5.1, 3.61], [3.78, 2.61, 1.05], [8.67, 5.16, 10.85], [0.51, 1.5, 0.27], [4.21, 5.89, 7.89], [6.53, 5.28, 9.51], [6.98, 3.32, 10.99], [7.6, 7.57, 2.43], [10.28, 2.74, 3.21], [2.17, 10.74, 0.6], [6.83, 7.83, 10.89], [1.35, 1.14, 5.46], [10.97, 8.0, 5.65], [0.04, 2.13, 7.67], [4.93, 10.2, 10.84], [3.97, 9.98, 2.61], [6.25, 4.07, 7.11], [8.51, 8.37, 6.79], [1.52, 10.18, 6.87], [1.09, 8.11, 2.59], [6.04, 10.98, 4.31], [3.44, 10.71, 5.35], [4.38, 3.42, 9.31], [8.16, 2.44, 6.93], [10.02, 6.25, 7.37], [6.05, 5.95, 3.99]], "P": [[7.07, 3.17, 6.2], [1.48, 0.57, 10.59], [1.95, 10.78, 5.51], [1.36, 7.86, 1.14], [7.19, 4.83, 10.78]], "Si": [[5.03, 7.12, 3.67], [6.6, 7.14, 1.24], [3.35, 2.65, 2.58], [0.87, 5.05, 11.01], [1.26, 2.34, 6.68], [2.75, 5.23, 4.01], [9.04, 8.33, 2.09], [8.06, 2.03, 10.85], [2.97, 6.13, 6.93], [5.88, 1.49, 4.04], [5.92, 11.03, 9.87], [9.48, 7.27, 6.18], [0.27, 6.31, 8.32]]}}, "density": {"method": "The volume that VASP's r²SCAN+rVV10 gave after the learned potential's quench.", "known_error": "It was 4% from the measured density (root mean square) in 45 oxide glasses and dense films.", "g_per_cm3": 2.47}, "thermal_conductivity": {"method": "Calculated by the harmonic theory of Allen and Feldman, in r²SCAN+rVV10 without spin, by our plane-wave PAW DFT code. That relaxed the cell's atoms again at its volume, to 0.003 eV/Å, and found its force constants by perturbation theory, at 500 eV and Γ. They were interpolated to 4×4×4 wavevectors, with the long-ranged forces of the Born charges. A mode's diffusivity sums its couplings to the others by the heat flux, and we gave that sum's delta function a Gaussian's standard deviation of 1.5 meV, which is four spacings of the lower half of the modes. The modes have Bose–Einstein statistics, and the structure is frozen at every temperature. Anharmonicity, the long free paths of sound waves, any electrons' heat and a film's interfaces are left out.", "known_error": "It usually reads low, and it failed its check on films. For about 55 bulk oxide glasses at room temperature, it gave a median 0.8 of the measured value, and 0.65 to 1.1 for eight in ten. About a quarter of those were measured as diffusivities, which we multiplied by our own heat capacities. For 19 oxide and nitride films the median was 0.8 too, but that range was 0.5 to 1.6, and it predicted the changes between one laboratory's films no better than assuming none. In–Zn and In–Ga–Zn oxides read 0.45 to 0.75, and no oxide of Hf or Zr could be checked. Other temperatures are nearly unchecked, and the cold values can be much lower still, as Si₃N₄'s was at 100 K.", "at_300_k_w_per_m_k": 0.873, "along_x_y_and_z_at_300_k_w_per_m_k": [0.968, 0.741, 0.908], "by_temperature_w_per_m_k": {"100 K": 0.417, "150 K": 0.589, "200 K": 0.712, "250 K": 0.804, "300 K": 0.873, "400 K": 0.967, "500 K": 1.03, "600 K": 1.07}}, "dielectric_response": {"method": "Perturbation theory in r²SCAN+rVV10 by our DFT code, on a shifted 2×2×2 mesh, with the ions' part from the harmonic modes at Γ. One soft mode can dominate that part in a cell.", "known_error": "These weren't themselves checked against measurements. In 356 oxide cells both constants were a median 2% above those of a method in VASP, whose static constant erred by about 25% against measured oxides. That one was 1.6 to 1.8 times too high for five of nine films with much La or Zr, and only 0.4 to 0.6 of the four highest measured constants, those of Nb₂O₅, SrTa₂O₆, LaLuO₃ and a bismuth borate.", "electronic_dielectric_constant": 2.32, "static_dielectric_constant": 5.05, "mean_born_charges_e": {"Al": 2.72, "O": -1.63, "P": 3.57, "Si": 3.12}}, "run_times": ["r²SCAN+rVV10 relaxation, perturbation theory with a field and Allen–Feldman sums in our DFT code (99 atoms): 407 s on 16 vCPUs (AMD EPYC)."]}